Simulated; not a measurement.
{"material": "amorphous SiO₂/largely crystalline HfO₂ with an oxide layer of 75% Nb and 25% Be", "family": "dipole layers between amorphous silica and largely crystalline hafnia", "design": {"dopant": "Nb", "codopant": "Be", "share": 25}, "added_cations_1e14_per_cm2": {"Be": 1.81, "Nb": 5.44}, "method": "Learned potentials made this structure. NEP89 quenched the two films, and PET-MAD relaxed them, and then, with every mass set to 25 u, melted the middle of the stack at 5000 K, held it at 3200 K for 4.5 ps, cooled it to 1400 K in 9 ps and then to 100 K, and relaxed it. r²SCAN at 500 eV (PAW, Γ point, dipole correction) then relaxed it for up to 12 steps, towards 0.12 eV/Å. Atoms tagged 0 stayed where the potentials put them, and those tagged 2 moved as one body. The undoped stacks' and crystalline oxides' values were calculated beforehand in the DFT code, with the same PAW files. A threshold shift is the vacuum step of a blank, which is the same stack with a layer of HfO₂, less this stack's.", "check_against_measurements": "This method missed its check: for six elements, differences between mean shifts were 0.32 V off, where 0.25 was allowed and predicting no change gives 0.44. That supports a large change's direction, and not its size. The other quantities are unchecked. No measured shift was compared for Be. No measured shift was compared for Nb.", "limits": "There is no silicon channel, gate metal or fixed charge, and the layer was put at the interface by hand. The potentials have no explicit long-range electrostatics. PET-MAD's energies favour large dipoles more than r²SCAN's do, so it probably exaggerates differences between layers. The slab's free faces can set its gap. The melt's height is fixed by an assumed volume for each oxide, which the added thickness mostly repeats.", "note": "This is one small glass. Its step scatters from glass to glass by 0.6 to 1.2 V, depending on the layer, so only the mean of many is a prediction. A state's shares are as the DFT code divides it among the atoms, and another division would give other shares.", "zero_of_the_shifts": "The blank only adds HfO₂ to HfO₂, which should shift nothing, yet its vacuum step lies 0.26 ± 0.05 V from that of the stack with no layer, for an unknown cause. So the zero of these shifts is unsure by about that much, and those from the blank were mostly more negative than the measured ones. This layer's mean shift is negative from the blank and positive from the stack with no layer, so the calculation doesn't show which way it moves a threshold.", "threshold_shift_of_all_cells_V": {"mean": -0.161, "standard_error": 0.064, "cells": 128, "mean_from_the_stack_with_no_layer": 0.104}, "r2SCAN": {"vacuum_step_hafnia_less_silica_eV": -0.957, "slab_gap_eV": 3.079, "highest_filled_state_shares": {"Si": 0.0, "O": 0.95, "Hf": 0.05, "Be": 0.0, "Nb": 0.0}, "lowest_empty_state_shares": {"Si": 0.02, "O": 0.32, "Hf": 0.01, "Be": 0.0, "Nb": 0.66}, "threshold_shift_V": -0.956, "largest_force_left_eV_per_angstrom": 0.106, "dopants": {"Be": {"effective_coordination_number": 3.1, "oxygen_bond_angstrom": 1.57, "share_of_its_oxygens_on_Si": 0.57, "share_of_its_oxygens_on_Hf": 0.14}, "Nb": {"effective_coordination_number": 4.3, "oxygen_bond_angstrom": 1.886, "share_of_its_oxygens_on_Si": 0.42, "share_of_its_oxygens_on_Hf": 0.33}}, "Si_O_Si_bridges": 41, "oxygens_on_one_Si": 14, "O_O_bonds": 0}, "structure_from_the_learned_potentials": {"cell_angstrom": [10.5, 10.5, 29.0], "elements": "Si Si O O O O Si Si O Si Si Si O O Si O O O O O Si Si Si O Si Si O O Si Si O Si O O O O O Si Si O O O O O O O O O O O Si O Si O O O Si O O O Si O O O O O O O O Si Si O O O O O O O O Hf Hf O Hf Hf O O Hf O O Hf Hf O O O Hf O O O O O O O Hf O O Hf Hf Hf Hf O O Hf Hf O O O Hf Hf O O O O O O Hf O O Hf Hf O O O O Hf O O Hf O O O Hf O Hf O Be O O O O Nb Nb Nb O Nb O O O O Nb O O O O Nb O O O Be O", "tags": "0101000101110111110101010110000011101111000110111011010110100001100110101222221122222221122112121212111111122221122122211121221212122111112211111111111111111111111111111", "positions_angstrom": [[0.085, 1.847, 6.164], [1.074, 8.176, 9.191], [5.733, 1.923, 8.827], [2.436, 5.068, 11.043], [9.48, 2.924, 5.533], [9.494, 8.159, 6.104], [8.336, 3.964, 6.16], [1.221, 8.709, 12.104], [6.788, 7.422, 5.874], [2.884, 3.501, 10.952], [6.78, 2.077, 10.008], [1.409, 1.708, 16.315], [6.843, 3.628, 5.585], [3.778, 7.318, 11.663], [5.191, 7.578, 10.944], [3.372, 3.071, 12.455], [5.992, 6.18, 11.037], [10.225, 9.128, 12.513], [8.656, 5.58, 6.056], [8.192, 8.119, 13.742], [0.212, 9.227, 6.455], [0.247, 2.668, 11.214], [4.4, 2.756, 8.432], [7.762, 4.99, 12.535], [8.275, 7.118, 6.536], [8.804, 7.062, 9.622], [1.458, 9.014, 10.527], [4.267, 8.167, 5.093], [3.259, 9.254, 5.843], [3.869, 7.798, 8.211], [1.657, 8.867, 5.732], [5.261, 3.991, 5.846], [4.058, 9.605, 16.0], [8.324, 5.595, 10.033], [1.337, 7.096, 12.33], [4.216, 2.88, 5.221], [5.938, 8.855, 11.562], [6.165, 10.342, 12.165], [7.807, 8.468, 15.31], [3.914, 3.444, 9.765], [1.594, 2.156, 5.615], [10.28, 0.24, 5.968], [2.362, 7.375, 8.639], [4.884, 7.992, 9.426], [2.258, 2.419, 15.069], [8.092, 7.309, 8.156], [8.244, 1.699, 9.385], [1.725, 2.447, 10.583], [6.71, 3.611, 10.546], [3.715, 9.208, 7.414], [7.185, 5.071, 11.038], [8.437, 8.051, 10.901], [5.203, 6.975, 5.772], [7.01, 7.087, 15.724], [8.313, 3.641, 7.74], [7.891, 10.254, 12.372], [8.681, 8.777, 12.344], [0.012, 2.103, 7.766], [10.41, 7.092, 9.474], [4.516, 6.73, 7.212], [3.172, 1.799, 5.892], [5.078, 5.465, 5.146], [3.427, 1.845, 7.503], [8.986, 4.349, 14.901], [9.976, 3.426, 9.983], [3.462, 0.288, 5.336], [4.916, 3.97, 7.458], [1.253, 0.162, 15.849], [6.165, 1.036, 11.094], [9.313, 2.744, 8.634], [2.695, 6.244, 12.137], [0.502, 9.185, 8.074], [2.215, 9.496, 13.116], [4.317, 4.27, 22.094], [1.84, 2.515, 23.852], [4.649, 6.02, 23.906], [9.899, 2.513, 23.907], [1.84, 6.018, 23.853], [8.352, 4.283, 18.273], [9.47, 6.172, 18.717], [3.206, 9.517, 22.379], [7.089, 9.519, 23.851], [5.794, 7.766, 23.481], [0.543, 4.262, 23.482], [4.317, 0.768, 22.095], [1.789, 7.768, 21.894], [0.542, 7.764, 23.48], [2.98, 7.726, 18.252], [2.438, 9.537, 20.2], [0.545, 0.763, 23.482], [8.457, 9.516, 22.379], [0.261, 4.352, 18.152], [5.679, 5.913, 20.028], [9.569, 0.764, 22.094], [4.232, 2.655, 18.359], [7.039, 7.764, 21.894], [0.052, 8.167, 18.77], [1.84, 9.515, 23.852], [4.041, 0.607, 18.94], [7.091, 6.019, 23.854], [4.255, 6.042, 16.363], [2.262, 1.792, 17.688], [6.888, 4.185, 19.704], [0.044, 0.461, 18.775], [5.507, 4.28, 18.15], [1.702, 7.688, 19.79], [1.653, 4.301, 19.768], [3.206, 6.019, 22.379], [5.792, 0.766, 23.482], [4.648, 9.516, 23.906], [7.087, 2.515, 23.851], [4.366, 9.254, 18.116], [9.125, 9.521, 18.272], [9.9, 6.014, 23.904], [1.789, 4.266, 21.896], [7.499, 2.186, 15.309], [8.456, 2.513, 22.38], [8.456, 6.014, 22.379], [4.646, 2.52, 23.907], [8.041, 9.658, 20.111], [3.043, 2.623, 20.217], [0.478, 5.994, 20.051], [9.567, 4.262, 22.095], [5.763, 2.394, 19.753], [3.206, 2.519, 22.379], [7.039, 0.766, 21.895], [0.555, 2.586, 19.998], [5.791, 4.268, 23.483], [9.555, 2.511, 18.659], [7.036, 4.268, 21.896], [8.171, 5.98, 20.288], [1.789, 0.769, 21.894], [9.567, 7.765, 22.092], [6.712, 7.656, 19.804], [5.502, 7.596, 18.138], [3.001, 6.011, 20.219], [6.316, 0.439, 19.904], [7.824, 2.33, 12.772], [4.318, 7.768, 22.092], [9.899, 9.514, 23.906], [1.869, 0.929, 19.673], [9.819, 6.279, 16.685], [4.29, 5.942, 18.488], [5.339, 9.226, 20.162], [5.216, 9.462, 14.615], [10.483, 2.478, 16.505], [2.977, 4.332, 18.239], [8.217, 1.123, 17.789], [8.124, 7.683, 18.398], [2.372, 9.334, 15.035], [6.818, 0.904, 16.444], [2.147, 3.77, 13.761], [6.312, 10.123, 17.979], [7.523, 3.687, 13.958], [1.672, 7.85, 15.461], [10.036, 1.355, 11.725], [5.272, 1.802, 16.766], [1.297, 4.863, 15.171], [5.387, 6.355, 15.038], [5.269, 0.024, 13.45], [3.132, 5.476, 13.515], [6.664, 9.695, 15.325], [8.899, 9.151, 16.273], [10.325, 4.618, 16.199], [0.65, 3.548, 12.636], [5.875, 4.576, 14.388], [4.855, 7.913, 14.208], [8.679, 1.172, 12.298], [8.297, 2.569, 20.238]]}, "structure_after_r2SCAN": {"cell_angstrom": [10.5, 10.5, 29.0], "elements": "Si Si O O O O Si Si O Si Si Si O O Si O O O O O Si Si Si O Si Si O O Si Si O Si O O O O O Si Si O O O O O O O O O O O Si O Si O O O Si O O O Si O O O O O O O O Si Si O O O O O O O O Hf Hf O Hf Hf O O Hf O O Hf Hf O O O Hf O O O O O O O Hf O O Hf Hf Hf Hf O O Hf Hf O O O Hf Hf O O O O O O Hf O O Hf Hf O O O O Hf O O Hf O O O Hf O Hf O Be O O O O Nb Nb Nb O Nb O O O O Nb O O O O Nb O O O Be O", "tags": "0101000101110111110101010110000011101111000110111011010110100001100110101222221122222221122112121212111111122221122122211121221212122111112211111111111111111111111111111", "positions_angstrom": [[0.085, 1.847, 6.164], [1.046, 8.138, 9.176], [5.733, 1.923, 8.827], [2.366, 4.937, 11.12], [9.48, 2.924, 5.533], [9.494, 8.159, 6.104], [8.336, 3.964, 6.16], [1.169, 8.586, 12.125], [6.788, 7.422, 5.874], [2.866, 3.396, 10.957], [6.79, 2.016, 10.005], [1.308, 1.518, 16.279], [6.843, 3.628, 5.585], [3.763, 7.18, 11.631], [5.176, 7.479, 10.932], [3.371, 2.945, 12.445], [5.99, 6.093, 10.993], [10.177, 8.958, 12.6], [8.656, 5.58, 6.056], [8.064, 7.954, 13.701], [0.212, 9.227, 6.455], [0.258, 2.511, 11.195], [4.4, 2.756, 8.432], [7.737, 4.9, 12.54], [8.275, 7.118, 6.536], [8.805, 6.994, 9.602], [1.368, 8.925, 10.553], [4.267, 8.167, 5.093], [3.259, 9.254, 5.843], [3.869, 7.798, 8.211], [1.657, 8.867, 5.732], [5.261, 3.991, 5.846], [3.918, 9.462, 15.996], [8.332, 5.526, 10.02], [1.334, 6.982, 12.358], [4.216, 2.88, 5.221], [5.952, 8.728, 11.571], [6.165, 10.234, 12.135], [7.631, 8.226, 15.272], [3.896, 3.434, 9.765], [1.594, 2.156, 5.615], [10.28, 0.24, 5.968], [2.362, 7.375, 8.639], [4.871, 7.966, 9.436], [2.225, 2.233, 15.072], [8.092, 7.309, 8.156], [8.246, 1.672, 9.35], [1.734, 2.33, 10.547], [6.707, 3.54, 10.556], [3.715, 9.208, 7.414], [7.196, 4.999, 11.035], [8.45, 7.971, 10.883], [5.203, 6.975, 5.772], [6.809, 6.84, 15.6], [8.313, 3.641, 7.74], [7.884, 10.14, 12.372], [8.635, 8.642, 12.357], [0.012, 2.103, 7.766], [10.406, 7.015, 9.404], [4.516, 6.73, 7.212], [3.172, 1.799, 5.892], [5.078, 5.465, 5.146], [3.427, 1.845, 7.503], [8.87, 4.085, 14.926], [9.985, 3.356, 10.014], [3.462, 0.288, 5.336], [4.916, 3.97, 7.458], [1.082, -0.01, 15.793], [6.19, 0.914, 11.045], [9.313, 2.744, 8.634], [2.69, 6.13, 12.175], [0.502, 9.185, 8.074], [2.173, 9.403, 13.095], [4.123, 4.078, 22.056], [1.646, 2.323, 23.814], [4.455, 5.828, 23.868], [9.705, 2.321, 23.868], [1.646, 5.825, 23.815], [8.187, 4.088, 18.238], [9.305, 5.986, 18.681], [3.012, 9.325, 22.341], [6.895, 9.326, 23.812], [5.6, 7.574, 23.442], [0.349, 4.07, 23.444], [4.123, 0.576, 22.057], [1.595, 7.576, 21.855], [0.348, 7.572, 23.442], [2.829, 7.557, 18.22], [2.237, 9.354, 20.169], [0.351, 0.571, 23.444], [8.263, 9.324, 22.341], [0.105, 4.185, 18.116], [5.497, 5.725, 19.988], [9.375, 0.572, 22.056], [4.084, 2.453, 18.343], [6.845, 7.571, 21.855], [-0.132, 7.983, 18.743], [1.646, 9.323, 23.814], [3.961, 0.398, 18.958], [6.897, 5.827, 23.815], [4.118, 5.82, 16.303], [2.151, 1.531, 17.664], [6.716, 3.996, 19.667], [-0.137, 0.268, 18.748], [5.349, 4.084, 18.12], [1.526, 7.508, 19.747], [1.488, 4.117, 19.727], [3.012, 5.827, 22.341], [5.598, 0.574, 23.443], [4.454, 9.324, 23.868], [6.893, 2.323, 23.813], [4.234, 9.054, 18.059], [8.921, 9.331, 18.236], [9.706, 5.822, 23.866], [1.595, 4.074, 21.858], [7.225, 1.941, 15.129], [8.262, 2.321, 22.342], [8.262, 5.822, 22.341], [4.452, 2.328, 23.869], [7.844, 9.462, 20.079], [2.857, 2.425, 20.177], [0.306, 5.808, 20.018], [9.373, 4.07, 22.057], [5.58, 2.223, 19.758], [3.012, 2.326, 22.341], [6.845, 0.574, 21.857], [0.377, 2.403, 19.943], [5.597, 4.076, 23.444], [9.376, 2.328, 18.613], [6.842, 4.076, 21.858], [7.995, 5.782, 20.243], [1.595, 0.576, 21.856], [9.373, 7.573, 22.054], [6.544, 7.46, 19.764], [5.357, 7.404, 18.075], [2.823, 5.823, 20.169], [6.049, 0.238, 19.914], [7.897, 2.231, 12.656], [4.124, 7.576, 22.054], [9.705, 9.322, 23.868], [1.666, 0.735, 19.646], [9.684, 6.091, 16.642], [4.131, 5.752, 18.438], [5.136, 8.982, 20.114], [5.112, 9.287, 14.509], [10.42, 2.334, 16.462], [2.815, 4.129, 18.194], [8.134, 0.959, 17.601], [7.954, 7.482, 18.356], [2.263, 9.19, 15.011], [6.668, 0.7, 16.378], [2.146, 3.595, 13.778], [6.22, 9.955, 17.974], [7.444, 3.512, 13.89], [1.578, 7.689, 15.395], [10.062, 1.162, 11.634], [5.137, 1.599, 16.764], [1.207, 4.703, 15.091], [5.159, 6.136, 14.908], [5.228, -0.099, 13.395], [3.175, 5.361, 13.542], [6.499, 9.458, 15.3], [8.724, 8.885, 16.245], [10.243, 4.449, 16.16], [0.66, 3.33, 12.653], [5.771, 4.378, 14.285], [4.681, 7.777, 14.167], [8.71, 1.028, 12.244], [8.121, 2.369, 20.183]]}, "run_times": ["melt and quench of 2 cells with the learned potential PET-MAD, 64 runs (169 atoms): 3,645 to 6,798 s each on 4 vCPUs (AMD EPYC).", "r²SCAN relaxation, 128 runs (169 atoms): 113 to 1,267 s each on 16 vCPUs (AMD EPYC, Intel Xeon).", "HSE06 single point, 4 runs (169 atoms): 490 to 841 s each on 16 vCPUs (AMD EPYC, Intel Xeon)."]}